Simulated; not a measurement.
{"formula": "Sc3Ni5Ga6", "space_group": "Pmmn", "property": "plasma frequency and Fermi velocity", "method": {"name": "r²SCAN", "program": "The DFT code and BoltzTraP2 26.3.1", "known_error": "In our tests on 28 metals, its plasma frequencies missed the measured ones by 13% in the median and were mostly too high, most of all in the magnets Fe and FeSn, at 1.7 and 2.6 times the measured."}, "notes": ["BoltzTraP2 interpolated the bands from 1584 irreducible k-points. The sums over the Fermi surface are at 300 K, without spin–orbit coupling. The plasma frequency is Drude's, unscreened. All electrons are taken to have one mean free path λ, which isn't calculated. Correlations that make electrons heavier are left out."], "values": {"plasma_frequency_eV": 3.33, "rms_fermi_velocity_1e5_m_per_s": 3.33, "resistivity_times_mean_free_path_1e-16_ohm_m2": 16.5, "lowest_plasma_frequency_eV": 1.98, "highest_plasma_frequency_eV": 4.82, "resistivity_times_mean_free_path_along_best_axis_1e-16_ohm_m2": 8.75, "resistivity_times_mean_free_path_along_worst_axis_1e-16_ohm_m2": 38.3}, "structure": {"origin_choice": 2, "cell": {"a": 3.994, "b": 11.719, "c": 8.709}, "sites": [["Sc", "2a", 0.25, 0.25, 0.2354], ["Sc", "4e", 0.25, 0.5441, 0.252], ["Ni", "2a", 0.25, 0.25, 0.7192], ["Ni", "4e", 0.25, 0.1373, 0.9587], ["Ni", "4e", 0.25, 0.5999, 0.6378], ["Ga", "2b", 0.25, 0.75, 0.0953], ["Ga", "2b", 0.25, 0.75, 0.4517], ["Ga", "4e", 0.25, 0.0945, 0.5207], ["Ga", "4e", 0.25, 0.5729, 0.9111]], "relaxed_in": "r²SCAN", "starting_structure": "a calculated one from the Alexandria database"}, "ground_state": {"method": "r²SCAN", "program": "dft", "energy_above_hull_meV_per_atom": 30, "magnetic_order": "none"}, "notes_on_the_results": {"notes": ["The plasma frequency is 4.82 eV along a, 2.48 along b and 1.98 along c, with a root mean square of 3.33. On their own k-mesh, these sums have 0.56 states per eV and atom at the Fermi level.", "The resistivity times λ is 8.75 × 10⁻¹⁶ Ω m² along a, 24.0 along b and 38.3 along c, with a harmonic mean of 16.5."]}, "run_times": {"this_property": ["r²SCAN single point with band energies, 12 runs (28 atoms, 120 k-points): from 36 s (bands at 46 k-points) to 2.5 min (bands at 320 k-points) on 16 vCPUs (Intel Xeon), summing to 21 min.", "BoltzTraP2, band interpolation and Boltzmann transport, 5 runs (28 atoms): from 4 s (17 bands, 46 irreducible k-points) to 16 s (18 bands, 1,584 irreducible k-points) on 4 vCPUs (Intel Xeon), summing to 34 s.", "Together these used 5.7 vCPU-hours."]}}